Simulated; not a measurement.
{"formula": "BaZr3O4F6", "space_group": "Fm-3m", "property": "dielectric response", "method": {"name": "r²SCAN perturbation theory, at 0 K", "program": "dft", "known_error": "In our tests against measurements, in r²SCAN, electronic permittivities under 5, in transition metals' compounds, were typically 10% off (4 crystals), and static ones under 20 were 4% off (85, mostly measured at room temperature)."}, "notes": ["The indices and the reflectance, at normal incidence, hold well below the gap and above the vibrations, and the polarisability is by Clausius and Mossotti's relation.", "Tensors have x along a and y in the plane of a and b, and a Born tensor is that of the atom at its site's listed position, with a row for each direction of the field.", "The listed frequencies are harmonic, at Γ and transverse, with each degenerate set given once. Stability away from Γ wasn't calculated.", "The remaining notes are on the crystal's structure and ground state.", "The gap in r²SCAN is typically 20 to 30% too narrow, by our tests."], "structure": {"cell": {"a": 11.033}, "sites": [["Ba", "8c", 0.25, 0.25, 0.25], ["Zr", "24e", 0.2791, 0, 0], ["O", "32f", 0.3864, 0.3864, 0.3864], ["F", "48h", 0, 0.1645, 0.1645]], "relaxed_in": "r²SCAN", "starting_structure": "a guess, made by putting other elements into another crystal's structure, and relaxing or resizing it with learned potentials"}, "values": {"static_permittivity": 15.7, "electronic_permittivity": 3.54, "ionic_permittivity": 12.2, "refractive_index": 1.88, "principal_refractive_indices": [1.882, 1.882, 1.882], "birefringence": 0.0, "reflectance_below_the_gap": 0.094, "electronic_polarisability_Å3_per_formula_unit": 18.4, "static_permittivity_tensor": [[15.7, 0, 0], [0, 15.7, 0], [0, 0, 15.7]], "electronic_permittivity_tensor": [[3.54, 0, 0], [0, 3.54, 0], [0, 0, 3.54]], "born_charges_e": [{"site": "Ba", "mean": 2.89}, {"site": "Zr", "mean": 4.95, "tensor": [[5.36, 0, 0], [0, 4.74, 0], [0, 0, 4.74]]}, {"site": "O", "mean": -2.17, "tensor": [[-2.17, 0.07, 0.07], [0.07, -2.17, 0.07], [0.07, 0.07, -2.17]]}, {"site": "F", "mean": -1.51, "tensor": [[-0.93, 0, 0], [0, -1.8, 1.01], [0, 1.01, -1.8]]}], "infrared_active_frequencies_cm-1": [114, 202, 292, 334, 362, 494, 621], "permittivity_that_each_adds": [1.53, 6.13, 0.17, 0.38, 3.67, 0.16, 0.11], "other_optical_frequencies_cm-1": [88, 128, 148, 169, 190, 195, 215, 227, 228, 258, 276, 309, 318, 319, 342, 353, 370, 388, 390, 401, 433, 441, 546, 573, 585, 675], "highest_polar_longitudinal_frequency_cm-1": 659}, "ground_state": {"method": "r²SCAN", "program": "dft", "energy_above_hull_meV_per_atom": 0, "magnetic_order": "none"}, "notes_on_the_results": {"notes": ["Of the 12.2 that the ions add to the mean permittivity, 6.13 comes from the vibration at 202 cm⁻¹ (kinetic energy 63% F and 36% Zr), 3.67 from that at 362 cm⁻¹ (57% F, 28% Zr and 15% O) and 1.53 from that at 114 cm⁻¹ (73% Ba, 14% Zr and 11% F). The polar vibrations' mean frequency, weighted by what each adds and taken over inverse squares, is 200 cm⁻¹.", "The lowest optical vibration's kinetic energy is 89% Ba, and the highest one's 90% O.", "The structure's symmetry forbids piezoelectricity."]}, "run_times": {"this_property": ["r²SCAN DFPT Γ-point phonons, permittivity and Born charges with their ground state (28 atoms, 3×3×3 k-mesh, further k-points of its own for the field's response): 51 s on 16 vCPUs (AMD EPYC)."]}}